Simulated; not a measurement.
{"formula": "ScZr2Cu", "space_group": "I4/mmm", "property": "optical response and colour of a metal", "method": {"name": "r²SCAN", "program": "dft", "known_error": "In our tests on 21 metals, its reflectance near 633 nm missed the measured one by 4 percentage points in the median, but by 19 to 28 in copper, TiN and AuAl₂, and in an earlier test by 38 in VN."}, "notes": ["The spectrum is that of independent particles, without local fields or spin–orbit coupling. The free electrons' damping isn't calculated, but taken as 0.1 eV. The transitions between bands are smeared by 0.1 eV, and their lifetimes, which would smooth peaks and dips, are left out.", "A reflectance is a flat surface's at normal incidence, and the colour is that of its mirror reflection in daylight. They and ε are means over polarisations. The film is free-standing and has that mean ε, and the sunlight is AM1.5G. The sphere is far smaller than the wavelength, and a value for a range is a mean over photon energy.", "r²SCAN puts the filled d bands of Cu too high, so any transitions from them begin too low, in a true metal by some tenths of an eV. These are the figures of the magnetic order that is given, and can change much with that order. The plasma energy and colour can be far off if the moments are false.", "The lowest plasmon is taken as the first energy at which ε₁ rises through zero with an ε₂ under 2, or under 5 if that zero is sharp. The strongest peak of energy loss can lie far higher. Over 8 eV ε₁ often grazes zero, so the plasmon can be many eV wide, and another zero could have counted. Its energy hasn't been tested against measurement."], "caution": "The crystal's structure or ground state is in some doubt; see the notes after the results.", "values": {"unscreened_plasma_energy_of_free_electrons_eV": 3.11, "least_unscreened_plasma_energy_over_polarisations_eV": 2.8, "polarisation_of_plasmon_and_onset": "across c", "lowest_plasmon_eV": 14.64, "interband_onset_eV": null, "reflectance_percent": {"450 nm": 55, "550 nm": 54, "633 nm": 59, "650 nm": 60}, "permittivity_at_633_nm": {"ε1": -6.0, "ε2": 17}, "interband_ε2": {"0.5 eV": 80, "0.75 eV": 61, "1 eV": 54, "1.25 eV": 42, "1.5 eV": 27, "2 eV": 17, "3 eV": 12, "5 eV": 9.0}, "plasmonic_quality_−ε1/ε2_at_633_nm": 0.35, "colour_CIELAB": {"L*": 79, "a*": 3, "b*": 0, "C*": 3}, "sunlight_absorbed_by_an_opaque_piece_percent": 37, "daylight_through_a_10_nm_film_percent": 26, "width_of_hyperbolic_range_eV": 0.0, "absorption_of_a_small_sphere_in_water_um2_per_um3": {"400 to 700 nm": 17, "700 to 1350 nm": 4.3}, "mean_interband_ε2_from_800_to_2500_nm": 52}, "structure": {"cell": {"a": 4.539, "c": 15.685}, "sites": [["Sc", "4e", 0, 0, 0.1443], ["Zr", "4c", 0, 0.5, 0], ["Zr", "4e", 0, 0, 0.36], ["Cu", "4d", 0, 0.5, 0.25]], "relaxed_in": "r²SCAN", "starting_structure": "a calculated one from the Alexandria database"}, "ground_state": {"method": "r²SCAN", "program": "dft", "energy_above_hull_meV_per_atom": 50, "magnetic_order": "ferromagnetic", "kind_of_order_is_decided_in_this_method": false}, "notes_on_the_results": {"notes": ["The free electrons' plasma energy is 3.11 eV (3.2 across c and 2.8 along c). The plasmon is given for light polarised across c, where the crystal conducts best. With the transitions between bands, the lowest plasmon lies at 14.64 eV, where that polarisation's ε₁ rises through zero and ε₂, with the free electrons' part, is 0.63.", "Up to 8 eV, the mean ε₂ of the transitions between bands has a local peak of 4.6 at 7.4 eV. For light polarised across c, the ε₂ of the transitions between bands is already over 1 at 0.3 eV, the lowest energy that is looked at, so no onset is given. A clear window, in which it stays under 1 just above the plasmon, is looked for only where the plasmon lies under 5 eV.", "At 633 nm, depending on the polarisation, it reflects 58% across c and 61% along c, a contrast of 2 points by the unrounded values.", "The absorption of a small sphere of it in water has no strong, clear peak between 0.5 and 5 eV, but rises to 59 μm² per μm³ by 5 eV. The sphere's plasmon needs ε₁ near −3.5 and a small ε₂.", "From 0.60 eV to 1.05 eV, ε₁ is negative for one polarisation and positive for another. But to count as hyperbolic it has to be larger in size than ε₂ in both, and no such range is 0.05 eV wide. Within that stretch it comes nearest at 0.80 eV, where ε is −11 + 60i across c and 10 + 62i along c.", "The remaining notes are on the crystal's structure and ground state.", "The magnetic order is undecided, since the lowest states are too close to rank with confidence. DFT often gives a metal weak moments that the real one lacks, so this one's may not be real."]}, "run_times": {"this_property": ["r²SCAN single point with independent-particle optics (8 atoms, 576 k-points, 132 bands, k·p interpolation between the k-points, spin-polarised): 3.0 min on 4 vCPUs (AMD EPYC)."]}}